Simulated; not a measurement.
{"formula": "RhGeS3", "space_group": "C2/m", "property": "spin–orbit splittings at the band edges", "method": {"name": "r²SCAN with spin–orbit coupling", "program": "dft", "known_error": "In our tests on 11 semiconductors with no atom heavier than tellurium, r²SCAN's split-off energies were typically 5% under the measured ones (in Carrier and Wei, arXiv:cond-mat/0403409), while its gaps are usually too narrow, and its spin splittings have had only one test against measurement (Sakano et al., arXiv:1205.3005)."}, "notes": ["The bands, and so the gap, were made self-consistent with spin–orbit coupling, with no atom moved.", "The crystal has an inversion, which with time reversal keeps every level twofold, so no band's spins are split.", "Coordinates of k are in the reciprocal axes of the conventional cell."], "caution": "The crystal's structure or ground state is in some doubt; see the notes after the results.", "structure": {"cell": {"a": 11.895, "b": 3.491, "c": 9.657, "beta": 92.79}, "sites": [["Rh", "4i", 0.1132, 0, 0.4483], ["Ge", "4i", 0.4101, 0, 0.2085], ["S", "4i", 0.1407, 0, 0.9246], ["S", "4i", 0.3221, 0, 0.408], ["S", "4i", 0.4121, 0, 0.7151]], "relaxed_in": "r²SCAN+rVV10", "starting_structure": "a calculated one from the Alexandria database"}, "values": {"r²SCAN_gap_without_the_coupling_eV": 0.44, "r²SCAN_gap_with_the_coupling_eV": 0.45, "valence_top_at": "zone-boundary point k = (0, 0, 0.5)", "conduction_bottom_at": "Γ", "valence_spin_splitting_meV": 0, "valence_spin_splitting_coefficient_α_eV_Å": 0, "conduction_spin_splitting_meV": 0, "conduction_spin_splitting_coefficient_α_eV_Å": 0}, "ground_state": {"method": "r²SCAN+rVV10", "program": "dft", "energy_above_hull_meV_per_atom": 100, "magnetic_order": "none"}, "notes_on_the_results": {"notes": ["Without the coupling, neither edge is a threefold level that lies clear of the other bands, so no split-off energy is given.", "The remaining notes are on the crystal's structure and ground state.", "In r²SCAN+rVV10, a gap as narrow as this crystal's is often half the real one, or less."]}, "run_times": {"this_property": ["r²SCAN single point, 2 runs (10 atoms): 6 s (60 k-points) and 17 s (192 k-points) on 4 vCPUs (Intel Xeon).", "r²SCAN single point with band energies (10 atoms, 108 k-points, bands at 194 k-points): 11 s on 16 vCPUs (AMD EPYC).", "r²SCAN single point with band energies (10 atoms, 108 k-points, bands at 10 k-points): 8 s on 4 vCPUs (Intel Xeon).", "r²SCAN+SOC single point with band energies (10 atoms, 80 k-points, with a search for the band edges over many further k-points): 10 s on 16 vCPUs (AMD EPYC).", "Together these used 7.7 vCPU-minutes."]}}